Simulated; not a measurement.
{"formula": "Hg2AsCl", "space_group": "Pmma", "property": "relaxed structure and formation energy", "method": {"name": "r²SCAN+rVV10", "program": "dft", "known_error": "On layered crystals in our tests, it missed measured formation enthalpies by 0.08 eV per atom and volumes by 1.9% on average. Its competing phases and elements may have used any of our builds. Put on one zero, their energies agreed within 0.13 meV per atom in nine of ten, but about one magnetic run in fifty ended in another state."}, "notes": ["A learned potential took the relaxation's first steps, and DFT finished it. No distortion of lower symmetry was looked for, except any that an order of spins or orbitals brings, so the crystal may be unstable against one.", "The values with spin–orbit coupling rest on a further run, with no atom moved. All the others leave it out.", "The hull is built from a list of measured and predicted phases of these elements, in the same method. Most of those were relaxed by a learned potential and then loosely by DFT, which in a few left the potential's cell as it was.", "A label such as Hg1 counts that element's sites, in the structure's order.", "Our list of phases has no other structure of this formula, so none was compared.", "Without spin–orbit coupling, a narrow gap in r²SCAN+rVV10 of a compound of Sb, Te, Hg or Tl can be too wide as well as too narrow."], "caution": "Some of these results are doubtful; see the notes after them.", "structure": {"cell": {"a": 7.08, "b": 4.727, "c": 6.628}, "sites": [["Hg", "2a", 0, 0, 0], ["Hg", "2f", 0.25, 0.5, 0.4056], ["As", "2e", 0.25, 0, 0.268], ["Cl", "2f", 0.25, 0.5, 0.8026]], "relaxed_in": "r²SCAN+rVV10", "before_relaxation": {"source": "a calculated one from the Alexandria database", "space_group": "P2_1/m", "cell": {"a": 4.739, "b": 7.594, "c": 6.982, "beta": 90.57}, "sites": [["Hg", "2a", 0, 0, 0], ["Hg", "2e", 0.4841, 0.25, 0.6061], ["As", "2e", 0.9884, 0.25, 0.7573], ["Cl", "2e", 0.5038, 0.25, 0.2327]]}}, "values": {"formation_energy_eV_per_atom": -0.359, "energy_above_hull_meV_per_atom": 30, "cohesive_energy_eV_per_atom": 1.82, "band_gap_eV": 0.54, "gap_is_direct": true, "least_direct_gap_eV": 0.54, "density_g_per_cm3": 7.66, "volume_Å3_per_atom": 27.73, "magnetic_order": "none", "formation_energy_with_spin_orbit_eV_per_atom": -0.366, "band_gap_with_spin_orbit_eV": 0.61, "least_direct_gap_with_spin_orbit_eV": 0.61, "dimensions_of_bonding": 2, "is_polar": false, "nearest_neighbours_Å": {"Hg–As": 2.51, "Hg–Cl": 2.63}, "neighbours": {"Hg1": "2 As at 2.51 Å (180° apart) and 4 Cl at 3.23 Å", "Hg2": "2 As at 2.53 Å and 1 Cl at 2.63 Å [HgAs₂Cl, flat, with angles of 111 and 138°]", "As": "4 Hg (2 at 2.51 and 2 at 2.53 Å)", "Cl": "5 Hg (1 at 2.63 and 4 at 3.23 Å)"}, "shortest_distances_of_other_pairs_Å": {"Hg–Hg": 3.54}, "lowest_mixture_of_other_formulas": [{"formula": "Hg15As8Cl12", "space_group": "P2_1/c", "share_of_atoms": 0.625, "formation_energy_eV_per_atom": -0.526, "structure_is_from": "the Materials Project"}, {"formula": "Hg2As3Cl", "space_group": "C2/c", "share_of_atoms": 0.214, "formation_energy_eV_per_atom": -0.282, "structure_is_by_analogy": true}, {"formula": "Hg", "share_of_atoms": 0.161}], "energy_above_that_mixture_meV_per_atom": 30}, "notes_on_the_results": {"notes": ["With a gap as narrow as this crystal's, r²SCAN+rVV10 can put the wrong valley lowest, as it does in Ge.", "The crystal's relaxation began in space group P2_1/m with 8 atoms in the primitive cell, and ended within 0.03 Å of the higher symmetry of space group Pmma.", "Through its 2 As and 4 Cl, Hg1 shares faces with 2 Hg, edges with 2 Hg, and corners with 12 Hg (Hg–As/Cl–Hg 105 to 132°). Through its 2 As and 1 Cl, Hg2 shares corners with 10 Hg (Hg–As/Cl–Hg 105 to 138°).", "The strongest bonds, judged by their lengths, form layers, and the shortest contact between those is Hg–Cl at 3.23 Å. The longer bonds between the layers would make it count as three-dimensional if all were about 0.1 Å shorter, so calling it layered says little about how firmly the layers hold.", "The formation energy is relative to solid Hg, grey As and Cl₂ molecules.", "No moments survive from a start with parallel spins.", "The band gap is direct, at Γ."]}, "run_times": {"relaxation_and_ground_state": ["The learned potential PET-MAD, first guess at the structure, which DFT may not use (8 atoms): 11 s on 4 vCPUs (Intel Xeon).", "r²SCAN+rVV10 single point, 3 runs (8 atoms): from 9 s (54 k-points) to 12 s (192 k-points) on 4 vCPUs, summing to 32 s.", "r²SCAN+rVV10 relaxation (8 atoms, 72 k-points, 10 steps): 37 s on 4 vCPUs (Intel Xeon 6975P-C).", "r²SCAN+rVV10 relaxation (8 atoms, 200 k-points, 5 steps): 15 s on 16 vCPUs (AMD EPYC).", "r²SCAN+rVV10 single point with band energies (8 atoms, 112 k-points, bands at 174 k-points): 8 s on 16 vCPUs (AMD EPYC 9R45).", "r²SCAN+rVV10 single point with band energies (8 atoms, 112 k-points, bands at 5 k-points): 8 s on 4 vCPUs (Intel Xeon 6975P-C).", "r²SCAN+rVV10+SOC single point with band energies (8 atoms, 54 k-points, bands at 10 k-points): 23 s on 4 vCPUs (Intel Xeon 6975P-C).", "Together these used 14 vCPU-minutes."]}}